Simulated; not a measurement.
{"material": "Pca2₁ ZrO₂(100) on Im-3m W(100)", "what": "A dielectric film's permittivity, and the inverse capacitance of its ideal interface, calculated in r²SCAN+rVV10", "check_against_measurements": "The interface capacitance from this method failed its check against measurements, so it is only an ideal, abrupt interface's and shouldn't be taken for a real device's. On six measured capacitors it did worse than guessing, being about 60 m²/F too low for two of amorphous Al₂O₃, for which sapphire stood in, and from 7 too low to 9 too high for the others. The permittivities were far better than guessing, but also missed the bars that were set beforehand: the static one through a few crystals with soft modes, and the electronic one narrowly.", "cell": {"method": "Both lattices are from r²SCAN+rVV10 in VASP, and the electrode is strained to fit the film. This is the pair's smallest fit, whose faces needn't be those that would grow. The learned potential PET-MAD, with D3's dispersion, relaxed 32 placings and chose the endings and how the two lie. r²SCAN+rVV10 in our DFT code then relaxed the stack to 0.01 eV/Å, within any symmetry that it nearly had, and with the electrode's last 3 Å held where that potential left it. The DFT runs have no spin. It wasn't searched for unstable modes, and nothing tests whether the two would react.", "film": {"bulk_lattice_lengths_A": [5.272, 5.064, 5.085], "atoms": 108, "thickness_between_outer_atoms_A": 23.4, "plane_at_the_interface_before_relaxing": "2 O"}, "electrode": {"bulk_lattice_lengths_A": [3.159, 3.159, 3.159], "atoms": 35, "thickness_between_outer_atoms_A": 9.2, "plane_at_the_interface_before_relaxing": "5 W", "strain_in_the_plane": "+1.8% and +1.4%"}, "shortest_distance_across": "1.96 Å, from the electrode's W to the film's O"}, "definitions": "The permittivity is along the film's normal. For a film of thickness t, 1/C per area is t/(ε ε₀) plus this one interface's inverse capacitance, and a capacitor's other interface adds its own. t counts from where the film would begin if all its atoms had the density of its middle, and each Å by which that plane is moved into the film adds 11.29/ε m²/F. A negative value only means that the film acts thinner than t. The added oxide thickness is the same quantity in Å of SiO₂. The electrode's imperfect screening is included. A small part of that, the Fermi level's rise within its bands, was worked out from its levels outside the program. Here t counts from 1.24 Å above the electrode's highest atom. Our DFT code's own output counts t from the input's dielectric_boundary, midway between the two sides, and lacks that small part, so it prints another value.", "with_relaxed_ions": {"method": "r²SCAN+rVV10, on 4×4 k-points with 0.15 eV of Gaussian smearing. A charged sheet over the film draws in 3×10¹² electrons per cm², and the values come from a straight line through the potential's change in the film. The ions relax in its field, at 0 K, with the film free along its normal and in shear but clamped in its plane. Constant forces cancel those that the first relaxation left.", "program": "Our DFT code (PAW, 500 eV)", "known_error": "The permittivity was a median of 4% from measurements at room temperature, on 39 crystals, but four of the five measured above 30 came out 18 to 110% too high. The inverse capacitance failed its check, and in trials on about 40 stacks a thicker film, a tighter relaxation or an electrode's finer k-mesh moved it by up to 0.8 m²/F, but for one that then fell into another structure.", "warnings": ["Some of these results are doubtful; see the notes after them."], "errors_from_the_lines_bend_and_any_leak_alone": {"permittivity": 0.2, "inverse_capacitance_m2_per_F": 0.07}, "static_permittivity": 20.9, "inverse_interface_capacitance_m2_per_F": -0.3, "added_oxide_thickness_A": -0.1, "notes_on_the_results": {"warnings": ["The gate stack's results may be inaccurate because the permittivity varies by 1.1% near the middle of the film. Use a thicker film of one material."]}}, "with_frozen_ions": {"method": "r²SCAN+rVV10, on 4×4 k-points with 0.15 eV of Gaussian smearing. A charged sheet over the film draws in 3×10¹² electrons per cm², and the values come from a straight line through the potential's change in the film. The ions are frozen.", "program": "Our DFT code (PAW, 500 eV)", "known_error": "The permittivity was 5% too high on average, against 36 measured crystals. This inverse capacitance wasn't compared with measurements. A k-mesh twice as fine moved it by up to 0.3 m²/F on ten electrodes. VASP repeated it within 0.5 on five of the six stacks that had a value in both codes.", "errors_from_the_lines_bend_and_any_leak_alone": {"permittivity": 0.03, "inverse_capacitance_m2_per_F": 0.2}, "electronic_permittivity": 4.9, "inverse_interface_capacitance_m2_per_F": -1.7, "added_oxide_thickness_A": -0.6}, "bulk_crystal": {"method": "The dielectric response of the film's bulk crystal in r²SCAN+rVV10, along the film's normal, at 0 K and in a fixed cell", "program": "our DFT code", "known_error": "Against measurements, the electronic value was 5% too high on average (41 crystals). The static one was a median of 5% off (43), but up to 60% too high where a mode is soft, and over three times too high in rutile.", "pressure_at_this_lattice_GPa": -0.3, "static_permittivity": 21.5, "electronic_permittivity": 4.96}, "structure": {"about": "As relaxed above. The first 108 atoms are the film's.", "cell_in_the_plane_A": [[5.064, 5.085], [-5.064, 5.085]], "symbols": "O O Zr Zr O O O O Zr Zr O O O O Zr Zr O O O O Zr Zr O O O O Zr Zr O O O O Zr Zr O O O O Zr Zr O O O O Zr Zr O O O O Zr Zr O O O O Zr Zr O O O O Zr Zr O O O O Zr Zr O O O O Zr Zr O O O O Zr Zr O O O O Zr Zr O O O O Zr Zr O O O O Zr Zr O O O O Zr Zr O O W W W W W W W W W W W W W W W W W W W W W W W W W W W W W W W W W W W", "positions_A": "0.02 8.91 39.97; -2.56 6.22 39.80; 1.22 2.54 39.04; -1.24 5.02 38.88; 2.72 3.49 38.16; 0.08 1.26 37.94; 0.09 3.79 37.37; -2.32 5.96 37.08; -1.22 7.61 36.43; -3.87 5.05 36.16; 2.23 3.34 35.53; -0.16 6.33 35.16; -0.17 8.87 34.79; -2.84 5.85 34.38; 1.18 2.52 33.79; -1.20 5.06 33.49; 2.84 3.28 32.90; 0.15 1.24 32.46; 0.16 3.78 32.18; -2.22 5.80 31.72; -1.20 7.61 31.15; -3.89 5.06 30.84; 2.18 3.25 30.28; -0.19 6.32 29.80; -0.20 8.86 29.56; -2.88 5.79 29.07; 1.17 2.52 28.51; -1.20 5.06 28.20; 2.86 3.24 27.64; 0.17 1.23 27.16; 0.17 3.78 26.92; -2.21 5.79 26.43; -1.20 7.60 25.87; -3.89 5.05 25.57; 2.18 3.25 25.00; -0.19 6.32 24.51; -0.20 8.87 24.27; -2.87 5.79 23.81; 1.17 2.50 23.25; -1.21 5.05 22.90; 2.85 3.25 22.36; 0.11 1.23 21.97; 0.21 3.77 21.63; -2.29 5.84 21.18; -1.20 7.61 20.64; -3.77 4.87 20.21; 2.29 3.30 19.56; -0.36 6.22 19.37; -0.20 8.76 18.97; -2.92 5.59 18.32; 1.28 2.30 17.94; -1.65 3.98 17.64; -1.86 8.17 17.03; -0.76 1.90 17.17; 0.02 3.82 39.97; 2.51 6.22 39.80; 1.22 7.63 39.04; 3.82 5.02 38.88; -2.35 3.49 38.16; 0.08 6.34 37.94; 0.09 8.87 37.37; 2.75 5.96 37.08; -1.22 2.52 36.43; 1.20 5.05 36.16; -2.84 3.34 35.53; -0.16 1.24 35.16; -0.18 3.78 34.79; 2.22 5.85 34.38; 1.18 7.61 33.79; 3.86 5.05 33.49; -2.22 3.28 32.90; 0.16 6.32 32.46; 0.16 8.86 32.18; 2.84 5.80 31.72; -1.20 2.52 31.15; 1.17 5.06 30.84; -2.88 3.25 30.28; -0.19 1.24 29.80; -0.20 3.78 29.56; 2.18 5.79 29.07; 1.17 7.60 28.51; 3.86 5.06 28.20; -2.21 3.24 27.64; 0.17 6.32 27.15; 0.17 8.86 26.92; 2.85 5.78 26.42; -1.20 2.51 25.88; 1.17 5.06 25.55; -2.88 3.24 24.99; -0.19 1.23 24.55; -0.21 3.77 24.27; 2.19 5.80 23.77; 1.17 7.60 23.23; 3.85 5.05 22.92; -2.22 3.26 22.30; 0.15 6.31 21.89; 0.20 8.85 21.63; 2.84 5.76 21.02; -1.09 2.45 20.62; 1.12 5.03 20.19; -2.59 3.29 19.54; -0.07 1.10 19.35; -0.10 3.62 18.98; 1.79 5.64 18.19; 0.13 7.14 17.61; 3.68 5.08 17.88; 1.75 8.15 17.00; -0.90 5.61 16.61; -2.40 5.96 6.00; -4.43 4.95 7.36; -2.41 5.96 9.00; -4.43 4.95 10.53; -2.41 5.96 12.09; -4.42 4.95 13.66; -0.22 1.83 15.23; 0.64 4.95 6.00; -1.39 3.93 7.36; 0.63 4.95 9.00; -1.40 3.93 10.53; 0.62 4.95 12.09; -1.39 3.90 13.69; -2.47 6.09 15.13; 1.65 8.00 6.00; -0.38 6.98 7.36; 1.64 8.00 9.00; -0.38 6.98 10.52; 1.65 7.99 12.06; -0.38 7.00 13.63; 3.71 3.84 15.14; -0.37 1.89 6.00; 2.66 5.96 7.36; -0.38 1.89 9.00; 2.66 5.96 10.53; -0.38 1.90 12.10; 2.66 5.93 13.70; 1.59 7.99 15.06; 3.68 3.93 6.00; 1.65 2.91 7.36; 3.67 3.93 9.00; 1.64 2.92 10.53; 3.67 3.94 12.08; 1.64 2.94 13.66; 0.48 4.97 15.14"}, "run_times": ["structure search with the learned potential PET-MAD and D3 (143 atoms): 380 s on 16 vCPUs (AMD EPYC).", "r²SCAN+rVV10 relaxation of the stack in our DFT code (143 atoms): 946 s on 32 vCPUs (AMD EPYC).", "r²SCAN+rVV10 gating of the stack with frozen ions in our DFT code (143 atoms): 515 s on 32 vCPUs (AMD EPYC).", "r²SCAN+rVV10 gating of the stack with relaxed ions in our DFT code (143 atoms): 2,786 s on 60 vCPUs (Intel Xeon).", "r²SCAN+rVV10 dielectric response of the bulk crystal in our DFT code (12 atoms): 41 s on 16 vCPUs (AMD EPYC)."]}